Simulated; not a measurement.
{"formula": "Hg0.629Mg0.371Te", "space_group": "F-43m", "property": "random alloy", "of": {"alloy": "Hg1-xMgxTe", "x": 0.371}, "method": {"name": "r²SCAN+rVV10 on a special quasirandom cell of 70 atoms, at 0 K and without the entropy of mixing; the gap is HSE06's without spin–orbit coupling, self-consistent on one k-point, plus what a dense mesh adds in the end members, and with degenerate band edges averaged", "program": "The DFT code, and icet 4.0 for the arrangement", "known_error": "In our tests on 14 alloys of tetrahedral semiconductors, the gap (with spin–orbit coupling, where that was calculated) was on average 0.2 eV narrower than the measured one (mostly at low temperature); outside the nitrides the bowing was on average 0.1 eV off, and usually too small; and six alloys' interaction parameters lay on average 0.03 eV from those fitted to phase diagrams, usually above."}, "notes": ["The gap with spin–orbit coupling is HSE06's, less the 0.25 eV that the coupling takes from the end members' gaps in r²SCAN+rVV10, in proportion.", "HgTe's gap counts as negative, since its bands are inverted.", "The distances are means over each shared site's 4 nearest atoms.", "The formation energy is relative to hcp Mg, solid Hg and trigonal Te."], "values": {"band_gap_eV": 1.06, "band_gap_with_spin_orbit_eV": 0.81, "gap_type": "direct", "valence_top_at": "Γ", "conduction_bottom_at": "Γ", "bowing_at_this_x_eV": 0.5, "end_members_gaps_in_this_structure_eV": {"HgTe": -0.09, "MgTe": 3.33}, "mixing_energy_meV_per_atom": 11.7, "interaction_parameter_eV_per_shared_site": 0.1, "formation_energy_eV_per_atom": -0.472, "density_g_per_cm3": 6.37, "volume_Å3_per_atom": 34.22, "volume_above_vegards_law_percent": -0.1, "mean_nearest_neighbour_distances_Å": {"Hg–Te": 2.83, "Mg–Te": 2.78}}, "structure": {"cell": {"a": 6.493}, "sites": [[{"Hg": 0.629, "Mg": 0.371}, "4a", 0, 0, 0], ["Te", "4c", 0.25, 0.25, 0.25]], "relaxed_in": "r²SCAN+rVV10", "starting_structure": "one between the relaxed HgTe and MgTe, both begun in the structure of HgTe, which is a measured one from the Crystallography Open Database"}, "ground_state": {"method": "r²SCAN+rVV10", "program": "dft", "energy_above_hull_meV_per_atom": 12}, "notes_on_the_results": {"notes": ["The structure is the supercell's average, in HgTe's symmetry, and the atoms lie up to 0.07 Å from its sites. A learned potential took the relaxation's first steps, and DFT finished it."]}, "run_times": {"this_property": ["r²SCAN+rVV10 single point, 4 runs (2 atoms): from 4 s to 6 s (both of those: 9×9×9 k-mesh, spin-polarised, light settings) on 4 vCPUs (AMD EPYC), summing to 21 s.", "r²SCAN+rVV10 relaxation, 2 runs (2 atoms): 9 s (11×11×11 k-mesh, 5 steps) and 10 s (15×15×15 k-mesh, 2 steps) on 4 vCPUs (AMD EPYC).", "r²SCAN+rVV10 single point with band energies, 3 runs (2 atoms, 9×9×9 k-mesh): from 4 s (bands at 2 k-points) to 10 s (bands at 332 k-points) on 4 vCPUs (AMD EPYC), summing to 20 s.", "r²SCAN+rVV10 single point with density of states (2 atoms, 2,000 k-points): 6 s on 4 vCPUs (AMD EPYC).", "r²SCAN+rVV10+SOC single point with density of states (2 atoms, 2,000 k-points): 9 s on 16 vCPUs (AMD EPYC).", "r²SCAN+rVV10+SOC single point with band energies (2 atoms, 2,000 k-points, bands at 8 k-points): 12 s on 4 vCPUs (AMD EPYC).", "The learned potential PET-MAD, first guess at the structure, which DFT may not use (2 atoms): 10 s on 4 vCPUs (AMD EPYC).", "r²SCAN+rVV10 single point, 4 runs (2 atoms): from 4 s (8×8×8 k-mesh) to 10 s (280 k-points) on 4 vCPUs (AMD EPYC), summing to 28 s.", "r²SCAN+rVV10 relaxation (2 atoms, 5×5×5 k-mesh, 4 steps): 7 s on 4 vCPUs (AMD EPYC).", "r²SCAN+rVV10 relaxation (70 atoms, 2×2×2 k-mesh, 4 steps): 91 s on 16 vCPUs (AMD EPYC).", "r²SCAN+rVV10 single point with band energies, 4 runs (2 atoms): from 4 s to 5 s (both of those: 35 k-points, bands at 2 k-points) on 4 vCPUs (AMD EPYC), summing to 19 s.", "r²SCAN+rVV10 single point with band energies (70 atoms, 1 k-point, bands at 1 k-point): 20 s on 16 vCPUs (AMD EPYC).", "The learned potential PET-MAD, relaxations of the shaken end members, with the choice of their supercell (70 atoms): 57 s on 4 vCPUs (AMD EPYC).", "HSE06 single point with band energies, 4 runs (2 atoms, bands at 2 k-points): from 5 s (4×4×4 k-mesh) to 12 s (6×6×6 k-mesh) on 16 vCPUs (AMD EPYC), summing to 34 s.", "icet and the learned potential PET-MAD, search for a special quasirandom structure, and its relaxation to start DFT from (70 atoms): 46 s on 4 vCPUs (AMD EPYC).", "r²SCAN+rVV10+SOC single point with band energies, 2 runs (2 atoms, 35 k-points, bands at 2 k-points): 7 to 9 s each on 4 vCPUs (AMD EPYC).", "HSE06 single point with unfolded bands (70 atoms, 1 k-point, bands at 1 k-point): 16 min on 32 vCPUs (AMD EPYC).", "Together these used 9.5 vCPU-hours.", "Of these, the runs added for a random alloy's supercell (methods run: r²SCAN+rVV10, a learned potential, HSE06, r²SCAN+rVV10+SOC) used 9.4 vCPU-hours.", "A calculation may also rest on runs that weren't added for it.", "Its runs, timed or not, include those on its pure end members."]}}